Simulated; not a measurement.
{"formula": "Na2CrSiO4(CO3)", "space_group": "P2_1/m", "property": "effective masses", "method": {"name": "r²SCAN+U without spin–orbit coupling or phonons, as the bare bands' conductivity masses, averaged over each edge's carriers at 300 K", "program": "The DFT code and BoltzTraP2 26.3.1"}, "notes": ["A carrier's mass is the harmonic mean over directions.", "The distance to the next band is the least at one k-point, among the states within 0.1 eV of the edge.", "A density-of-states mass is that of one band with both spins which would hold as many carriers.", "The moments are held in their order, which a real crystal may have lost at 300 K. Another order, even of nearly the same energy, can halve or double a heavy mass.", "Values are capped at 50 mₑ. A heavier mass is only rough, and the interpolation's noise can make it far too light.", "These masses can depend strongly on the U, and with the same U two codes differed by a quarter in one of our tests. Real carriers in such a crystal may hop as small polarons, which are left out.", "Coordinates of k are in the reciprocal axes of the conventional cell.", "The remaining notes are on the crystal's structure and ground state.", "r²SCAN+U can choose the wrong magnetic order, or give one to a crystal that really has none."], "caution": "Some of these results are doubtful; see the notes after them.", "values": {"electron_mass_mₑ": 5.0, "electron_masses_by_direction_mₑ": {"along b": 1.7, "at 12° from a": "over 50", "at 12° from the normal to the ab plane": "over 50"}, "electron_density_of_states_mass_mₑ": 10, "effective_density_of_conduction_states_at_300_K_per_cm3": 8e+20, "conduction_bottom_at": "near k = (0.46, 0.44, −0.08)", "distance_to_the_next_conduction_band_of_its_spin_eV": 0.0, "distance_to_the_conduction_bottom_of_the_other_spin_eV": 1.75, "hole_mass_mₑ": 4.0, "hole_masses_by_direction_mₑ": {"along b": 1.8, "along a": 5.6, "along c": "over 50"}, "hole_density_of_states_mass_mₑ": 3.0, "effective_density_of_valence_states_at_300_K_per_cm3": 1.3e+20, "valence_top_at": "zone-boundary point k = (0, 0, 0.5)", "distance_to_the_next_valence_band_of_its_spin_eV": 0.22, "distance_to_the_valence_top_of_the_other_spin_eV": 0.61}, "structure": {"cell": {"a": 5.144, "b": 6.354, "c": 8.928, "beta": 91.31}, "sites": [["Na", "4f", 0.2431, 0.0117, 0.2651], ["Cr", "2e", 0.196, 0.25, 0.8487], ["Si", "2e", 0.7002, 0.25, 0.0725], ["C", "2e", 0.2766, 0.25, 0.5811], ["O", "2e", 0.0464, 0.25, 0.6395], ["O", "2e", 0.3173, 0.25, 0.4451], ["O", "2e", 0.3876, 0.25, 0.0409], ["O", "2e", 0.4618, 0.25, 0.6845], ["O", "2e", 0.8613, 0.25, 0.9167], ["O", "4f", 0.2156, 0.5422, 0.8313]], "relaxed_in": "r²SCAN+U (U = 1 eV on Cr)", "starting_structure": "a calculated one from the Materials Project"}, "ground_state": {"method": "r²SCAN+U", "program": "dft", "energy_above_hull_meV_per_atom": 78, "magnetic_order": "ferromagnetic", "kind_of_order_is_decided_in_this_method": false}, "notes_on_the_results": {"notes": ["Electrons, whose edge lies at a point near k = (0.46, 0.44, −0.08): 1.73 mₑ along b, 70 at 12° from a and 120 at 12° from the normal to the ab plane, with a harmonic mean of 5.01. Their density-of-states mass, that of one band with both spins which would hold as many carriers as all their valleys do, is 10.1 mₑ. At the edge's own wavevector, the next band of its spin lies 0.04 eV higher. Among the states within 0.1 eV of the edge, that vertical distance falls to zero. The other spin's edge lies about 1.75 eV higher.", "Holes, whose edge lies at the zone-boundary point k = (0, 0, 0.5): 1.77 mₑ along b, 5.60 along a and 94 along c, with a harmonic mean of 3.97. Their density-of-states mass, that of one band with both spins which would hold as many carriers as all their valleys do, is 2.97 mₑ. At the edge's own wavevector, the next band of its spin lies 0.24 eV lower. Among the states within 0.1 eV of the edge, that vertical distance falls to about 0.22 eV. The other spin's edge lies about 0.61 eV lower.", "The gap of these bands, 0.75 eV, is well under HSE06's, 2.40, but HSE06 can overstate the gaps of such compounds, so either may be the nearer.", "The remaining notes are on the crystal's structure and ground state.", "The magnetic order is undecided, since the lowest states are too close to rank with confidence.", "In our tests on oxides of tetravalent or pentavalent Cr, so narrow a gap in r²SCAN with a U was typically a quarter of HSE06's. So it may be several times too narrow, though the only one that we could set against measurement was too wide."], "on_the_method": {"known_error": "We have no test on magnets or on bands as narrow as its electrons' and holes', whose masses depend strongly on the functional and the U, and whose real carriers often hop as small polarons."}}, "run_times": {"this_property": ["r²SCAN+U single point with band energies, 7 runs (24 atoms, 192 k-points, spin-polarised): from 25 s (bands at 1 k-point) to 98 s (bands at 320 k-points) on 16 vCPUs, summing to 6.2 min.", "BoltzTraP2, band interpolation and Boltzmann transport (24 atoms, 6 bands, 810 irreducible k-points): 25 s on 4 vCPUs (Intel Xeon).", "Together these used 1.7 vCPU-hours."]}}